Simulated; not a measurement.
{"formula": "CaTiN2", "space_group": "Pmmn", "property": "vacancy", "of": {"defect": "Ca vacancy", "charge": 0}, "method": {"name": "r²SCAN supercell, relaxed in a fixed cell", "program": "dft", "known_error": "In 25 pure metals the vacancy's energy was 0.3 eV from the measured one on average and up to 1.1 eV off, and five vacancies other than O's in compounds with a gap were 0.2 to 1.1 eV too low; no alloy or metallic compound was checked, and of magnetic compounds only two oxides, whose O vacancies were 0.3 and 0.9 eV too high."}, "notes": ["It is in a supercell of 64 atoms that repeats every 10.5 Å.", "In the compound the chemical potential of Ca is at most its element's, and wherever it is lower, the vacancy costs less by as much.", "Only the neutral defect was calculated, though in a crystal with a gap a charged one may cost less."], "caution": "Some of these results are doubtful; see the notes after them.", "structure": {"origin_choice": 2, "cell": {"a": 3.633, "b": 3.905, "c": 7.53}, "sites": [["Ca", "2a", 0.25, 0.25, 0.1503], ["Ti", "2a", 0.25, 0.25, 0.5926], ["N", "2a", 0.25, 0.25, 0.8362], ["N", "2b", 0.25, 0.75, 0.5248]], "relaxed_in": "r²SCAN", "starting_structure": "a measured one from the Crystallography Open Database"}, "values": {"formation_energy_with_its_atom_put_in_its_element_eV": 5.86, "the_same_with_no_atom_moved_eV": 7.09, "element_as": "fcc Ca (space group Fm-3m)", "change_of_net_moment_muB": 0.0}, "ground_state": {"method": "r²SCAN", "program": "dft", "energy_above_hull_meV_per_atom": 0, "magnetic_order": "none"}, "notes_on_the_results": {"notes": ["Relaxing moves the nearest atoms: 5 N by 0.20 Å outwards on average.", "The crystal's gap in r²SCAN is 1.09 eV, and the vacancy leaves 2.0 holes in the valence band or near it. Electrons or holes crowd the band of so small a cell, and an estimate of that, 0.60 eV, has been taken off the energy. Even so, the vacancy's energy can lie 0.5 eV from a lone one's.", "Many real oxides, nitrides and halides trap a hole on one or two anions beside a cation's vacancy, and a functional without exact exchange tends to spread it. So such a vacancy's empty levels may lie much deeper in the gap, and nothing here shows that it is a shallow acceptor.", "A learned potential (PET-OMat) gave DFT its first guess, and found no other low minimum by pushing the atoms around this vacancy. Four further starting structures for DFT had a new bond between two of the vacancy's anions. Those gave no clearly lower form. Also relaxed: the same site from a starting structure with bonded anions, 1.41 eV higher (its largest move is N's 1.08 Å and its shortest new contact is N–N at 1.50 Å); the same site from a starting structure with bonded anions, 1.83 eV higher (its largest move is N's 1.11 Å and its shortest new contact is N–N at 1.51 Å); the same site from a starting structure with bonded anions, 3.23 eV higher (its largest move is N's 1.28 Å, its shortest new contact is N–N at 1.41 Å and its highest filled level lies about 0.4 eV above the valence band).", "The remaining notes are on the crystal's structure and ground state.", "At its size, the gap in r²SCAN is typically 20 to 40% too narrow, by our tests, and can be under half the real one."]}, "run_times": {"this_property": ["The learned potential PET-OMat, relaxations of a supercell with a vacancy (63 atoms, 1 defect position): 38 s on 16 vCPUs (Intel Xeon).", "r²SCAN relaxation in a fixed cell, 6 runs (2×2×2 k-mesh): from 13 s (63 atoms, 4 steps) to 30 s (63 atoms, 8 steps) on 16 vCPUs (AMD EPYC), summing to 2.3 min.", "r²SCAN single point, 11 runs (63 atoms): from 19 s to 34 s (both of those: 2×2×2 k-mesh, spin-polarised) on 16 vCPUs (AMD EPYC), summing to 4.5 min.", "r²SCAN single point, 3 runs: from 6 s (8 atoms, 128 k-points) to 33 s (63 atoms, 2×2×2 k-mesh) on 4 vCPUs (AMD EPYC), summing to 45 s.", "Together these used 2.0 vCPU-hours.", "Its runs, timed or not, include those on the perfect crystal, but not any shared ones behind its element's energy."]}}